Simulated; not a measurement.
{"material": "amorphous In₁₀Sb₈Te₈₂", "family": "selector and phase-change alloys", "design": {"base": "Te", "second": "In", "second_percent": 10, "third": "Sb", "third_percent": 8, "fourth": null, "fourth_percent": 0}, "nominal_atomic_percent": {"In": 10.0, "Sb": 8.0, "Te": 82.0}, "method": "One cell of this glass. A learned potential (a NEP) made a melt of about 100 atoms at 1400 K. The DFT code then cooled it on r²SCAN+rVV10's own forces, from 1200 to 300 K at 14 K/ps under 0.3 GPa, at Γ, with large-core PAW datasets, a cutoff of 300 eV, a smearing of 0.15 eV, steps of 12 fs and a loose convergence of the electrons. It then relaxed the atoms and the volume at 0 K, with its usual datasets. One cell's values scatter about the glass's. The load was chosen to bring six trial glasses near their measured densities when a learned potential cooled them. So fast a quench leaves more disorder than a real glass has, and the composition may really crystallise or unmix. The DFT code calculated the cells in r²SCAN+rVV10 at Γ, without spin. A cell counts as relaxed if no force is over 0.15 eV/Å. A learned potential proposes how the ions follow a strain or a field, and directions in which it slides are pinned. That can leave one cell's modulus a fifth too high. The moduli are Voigt's averages, an upper bound. Neighbours are counted within 0.4 Å of the sum of their covalent radii but not across four-membered rings, and their means are over the atoms. The mean bond length averages each kind of bond's median. The formation energy is from the elements' crystals, in the same build and at the same cutoff but on their own k-meshes, with no correction. The electrons' responses are plain r²SCAN's. ε∞ and the Born charges are by perturbation theory, on a shifted 2×2×2 mesh. The spectrum is the DFT code's, of independent electrons on a 2×2×2 mesh, with the empty bands raised by HSE06's shift. Tauc's line is fitted where α is 100,000 to 400,000 per cm. The index is at 1550 nm, from that spectrum alone. The index leaves out the defects' absorption, below the Tauc gap or under 0.25 eV in r²SCAN. From that cut up to the foot of the range of Tauc's fit, or to 0.2 eV above the cut if that is higher, ε₂ is capped by a curve of Tauc's form, (1 − cut/E)², which is scaled to meet the spectrum there, so that ε₂ falls to zero with no step. That shape is a choice. The cut, and the share of ε₂ that the cap keeps, are the whole glass's. A nearly gapless cell's index can be a fifth from the others'. In plain r²SCAN this cell's gap is 0.45 eV at Γ, but 0.31 eV on the spectrum's mesh, so a gap at Γ overstates its band gap.", "check_against_measurements": "None of these values has been checked against measurements.", "atoms_in_the_cell": {"In": 10, "Sb": 8, "Te": 82}, "density_g_per_cm3": 5.639, "youngs_modulus_gpa": null, "mean_coordination": 2.58, "mean_bond_length_angstrom": 2.836, "formation_energy_ev_per_atom": -0.014, "static_dielectric_constant": 34.536, "refractive_index": 4.309, "tauc_gap_ev": 0.81, "bulk_modulus_gpa": null, "shear_modulus_gpa": null, "electronic_dielectric_constant": 17.148, "hse06_gap_between_levels_at_gamma_ev": 0.686, "failures": [], "structure_relaxed_by_dft": {"cubic_cell_side_angstrom": 15.475, "positions_angstrom": {"In": [[2.855, 2.436, 3.429], [3.84, 4.804, 12.902], [2.98, 14.656, 6.004], [3.914, 8.168, 10.676], [1.992, 7.787, 2.457], [7.181, 10.57, 10.175], [10.389, 9.365, 13.457], [9.009, 2.967, 0.937], [15.1, 13.79, 9.946], [6.733, 5.331, 9.826]], "Sb": [[14.939, 0.252, 3.366], [8.282, 1.714, 12.345], [5.834, 6.18, 0.98], [5.077, 12.265, 3.871], [11.08, 6.183, 1.179], [5.382, 15.416, 1.133], [1.598, 11.764, 1.271], [9.164, 11.288, 1.579]], "Te": [[14.568, 14.891, 6.167], [14.855, 8.07, 1.467], [15.269, 9.909, 9.848], [7.837, 4.041, 14.034], [12.359, 11.928, 7.431], [2.926, 12.02, 6.865], [9.194, 6.051, 8.725], [15.093, 0.834, 0.094], [11.076, 9.851, 9.34], [1.569, 8.356, 7.765], [9.502, 11.827, 14.319], [11.019, 4.587, 5.3], [2.07, 13.583, 13.449], [7.254, 13.158, 5.572], [8.307, 14.795, 10.204], [11.413, 0.602, 7.184], [12.126, 10.707, 4.748], [6.217, 12.57, 11.885], [0.021, 6.012, 11.245], [13.212, 6.042, 3.782], [10.32, 8.773, 5.388], [9.631, 15.456, 14.92], [4.062, 12.72, 9.344], [9.009, 8.617, 11.052], [5.934, 12.652, 1.187], [4.899, 10.621, 13.459], [15.089, 4.483, 2.46], [2.221, 10.393, 3.612], [11.581, 14.879, 1.351], [8.562, 4.138, 6.781], [2.171, 6.124, 9.394], [10.532, 13.348, 10.975], [2.346, 3.358, 0.828], [11.082, 14.861, 4.71], [7.721, 8.841, 1.439], [0.264, 2.834, 4.638], [5.36, 9.214, 8.514], [13.015, 8.726, 12.818], [0.596, 9.741, 15.088], [5.851, 6.699, 12.16], [13.355, 6.622, 7.968], [14.575, 12.503, 2.485], [11.736, 3.567, 0.333], [5.493, 2.565, 4.771], [12.864, 11.915, 0.387], [5.939, 9.602, 3.882], [0.845, 2.166, 12.319], [6.541, 2.557, 10.205], [10.902, 2.807, 11.703], [5.085, 5.94, 7.595], [12.791, 4.003, 7.429], [10.955, 5.564, 11.611], [3.317, 2.727, 11.131], [8.866, 5.139, 2.805], [7.944, 10.188, 5.942], [2.436, 0.713, 14.887], [2.275, 15.006, 3.282], [11.555, 15.244, 12.766], [12.794, 6.126, 13.785], [15.159, 7.224, 5.936], [4.068, 3.354, 7.118], [11.601, 9.796, 1.753], [13.311, 0.458, 10.077], [5.419, 0.282, 13.848], [14.848, 13.99, 13.905], [2.33, 14.625, 10.534], [8.98, 1.502, 8.126], [9.197, 11.668, 8.41], [1.607, 6.343, 13.56], [2.773, 5.818, 4.279], [1.177, 0.785, 7.417], [15.195, 11.794, 7.713], [5.197, 3.589, 15.229], [11.634, 1.643, 3.08], [9.05, 7.333, 14.841], [7.68, 0.967, 2.428], [5.512, 5.783, 3.78], [5.694, 0.017, 6.304], [14.549, 3.026, 10.357], [2.587, 10.213, 11.996], [3.675, 7.77, 0.204], [13.982, 11.852, 11.645]]}}, "notes_on_the_results": {"why_null": "Values of youngs_modulus_gpa, bulk_modulus_gpa and shear_modulus_gpa that aren't known to be sound are left out."}, "run_times": ["melt and quench on a learned NEP in LAMMPS, and an anneal on PET-MAD-S 1.6, of which only 4 hot melts are used here, 6 runs (100 atoms): 915 to 988 s each on 4 vCPUs (AMD EPYC).", "r²SCAN+rVV10 dynamics in the DFT code, for one of a quench's four stages, 16 runs (100 atoms): 172 to 348 s each on one H100.", "r²SCAN+rVV10 relaxation, 4 runs (100 atoms): 113 to 807 s each on 8 vCPUs (AMD EPYC, Intel Xeon).", "r²SCAN optical spectrum and HSE06 levels in the DFT code, 4 runs (100 atoms): 138 to 276 s each on 16 vCPUs (AMD EPYC, Intel Xeon).", "r²SCAN+rVV10 elastic constants in the DFT code, with the ions' moves proposed by the learned potential PET-MAD-S 1.6, 4 runs (100 atoms): 189 to 322 s each on 16 vCPUs (AMD EPYC, Intel Xeon).", "r²SCAN response to a field in the DFT code, 3 runs (100 atoms): 27 to 46 s each on one H100.", "r²SCAN+rVV10 force constants in the DFT code, along moves proposed by the learned potential PET-MAD-S 1.6, 3 runs (100 atoms): 132 to 149 s each on 16 vCPUs (AMD EPYC, Intel Xeon)."]}